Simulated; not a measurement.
{"formula": "TbCd3", "space_group": "P6_3/mmc", "property": "optical response and colour of a metal", "method": {"name": "r²SCAN", "program": "our DFT code", "known_error": "In our tests on 21 metals, its reflectance near 633 nm missed the measured one by 4 percentage points in the median, but by 19 to 28 in copper, TiN and AuAl₂, and in an earlier test by 38 in VN."}, "notes": ["The spectrum is that of independent particles, without local fields or spin–orbit coupling. The free electrons' damping isn't calculated, but taken as 0.1 eV. The transitions between bands are smeared by 0.1 eV, and their lifetimes, which would smooth peaks and dips, are left out.", "A reflectance is a flat surface's at normal incidence, and the colour is that of its mirror reflection in daylight. They and ε are means over polarisations. The film is free-standing and has that mean ε, and the sunlight is AM1.5G. The sphere is far smaller than the wavelength, and a value for a range is a mean over photon energy.", "The 4f electrons of Tb are held in the core, so every transition from or to them is missing.", "The lowest plasmon is taken as the first energy at which ε₁ rises through zero with an ε₂ under 2, or under 5 if that zero is sharp. The strongest peak of energy loss can lie far higher. Over 8 eV ε₁ often grazes zero, so the plasmon can be many eV wide, and another zero could have counted. Its energy hasn't been tested against measurement.", "The remaining notes are on the crystal's structure and ground state.", "Tb is calculated as trivalent, with its 4f electrons held in the core, so their moment and levels are left out. Its PAW file is pslibrary's, regenerated with an added f projector that was set by agreement with VASP."], "values": {"unscreened_plasma_energy_of_free_electrons_eV": 4.33, "least_unscreened_plasma_energy_over_polarisations_eV": 4.19, "polarisation_of_plasmon_and_onset": "none, as they are those of the mean ε", "lowest_plasmon_eV": 10.53, "interband_onset_eV": null, "reflectance_percent": {"450 nm": 55, "550 nm": 60, "633 nm": 63, "650 nm": 64}, "permittivity_at_633_nm": {"ε1": -9.0, "ε2": 14}, "interband_ε2": {"0.5 eV": 96, "0.75 eV": 65, "1 eV": 42, "1.25 eV": 30, "1.5 eV": 24, "2 eV": 13, "3 eV": 9.7, "5 eV": 6.8}, "plasmonic_quality_−ε1/ε2_at_633_nm": 0.62, "colour_CIELAB": {"L*": 82, "a*": -2, "b*": 5, "C*": 5}, "sunlight_absorbed_by_an_opaque_piece_percent": 34, "daylight_through_a_10_nm_film_percent": 30, "width_of_hyperbolic_range_eV": 0.0, "absorption_of_a_small_sphere_in_water_um2_per_um3": {"400 to 700 nm": 22, "700 to 1350 nm": 4.6}, "mean_interband_ε2_from_800_to_2500_nm": 48}, "structure": {"cell": {"a": 6.595, "c": 4.922}, "sites": [["Tb", "2c", "1/3", "2/3", 0.25], ["Cd", "6h", 0.8388, 0.6776, 0.25]], "relaxed_in": "r²SCAN", "starting_structure": "a measured one from the Crystallography Open Database"}, "ground_state": {"method": "r²SCAN", "program": "our DFT code", "energy_above_hull_meV_per_atom": 0, "magnetic_order_without_4f_moments": "none"}, "notes_on_the_results": {"notes": ["The free electrons' plasma energy is 4.33 eV (4.2 across c and 4.6 along c). With the transitions between bands, the lowest plasmon lies at 10.53 eV, where the mean ε₁ rises through zero and ε₂, with the free electrons' part, is 0.80.", "Up to 8 eV, the mean ε₂ of the transitions between bands has local peaks of 98 at 0.5 eV and 16 at 2.4 eV. It is already over 1 at 0.3 eV, the lowest energy that is looked at, so no onset is given. A clear window, in which it stays under 1 just above the plasmon, is looked for only where the plasmon lies under 5 eV.", "At 633 nm, by axis, ε is −13 + 14i across c and 0.01 + 15i along c. Depending on the polarisation, it reflects 71% across c and 48% along c, a contrast of 22 points by the unrounded values.", "The absorption of a small sphere of it in water has no strong, clear peak between 0.5 and 5 eV, but rises to 74 μm² per μm³ by 5 eV. The sphere's plasmon needs ε₁ near −3.5 and a small ε₂.", "From 1.96 eV to 2.43 eV, ε₁ is negative for one polarisation and positive for another. But to count as hyperbolic it has to be larger in size than ε₂ in both, and no such range is 0.05 eV wide. Within that stretch it comes nearest at 2.20 eV, where ε is −9.3 + 10i across c and 9.8 + 18i along c."]}, "run_times": {"this_property": ["Our DFT code, r²SCAN single point with independent-particle optics (8 atoms, 441 k-points, 63 empty bands): 13 min on 4 vCPUs (AMD EPYC)."]}}